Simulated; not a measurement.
{"formula": "KMnF3", "space_group": "I4/mcm", "property": "lattice thermal conductivity", "of": {"temperature_K": 600}, "method": {"name": "the phonons' Boltzmann equation with three-phonon, four-phonon and isotope scattering but none by spins, and wave-like tunnelling between branches, on forces from r²SCAN+U", "program": "The DFT code, phono3py 4.13 and FourPhonon 1.3, with our own scripts for the force constants", "known_error": "In our tests near 300 K, some in PBEsol, crystals that were too anharmonic for this method or had imaginary modes came out at 0.3 to 4 times the measured value."}, "notes": ["The crystal is taken as perfectly ordered, and any mixing of its elements on one kind of site, as in a solid solution, would usually lower the conductivity, and greatly if their masses differ widely.", "The forces are those of the antiferromagnetic state that was calculated, at 0 K. Heat that the spins carry is left out, and so is their scattering of phonons. That scattering would lower the lattice's part, above all where the spins are disordered. In our test at 300 K, MnF₂, MnO and MnTe, and NiO and Fe₂O₃ with a U, came out at 0.7 to 1.4 times their measured conductivities, but Cr₂O₃ at 3.4 times.", "An element's sites are numbered in the order in which the structure lists them.", "Wavevectors q are in the reciprocal axes of the conventional cell.", "The remaining notes are on the crystal's structure and ground state.", "In our tests on five chlorides and bromides, the gap in r²SCAN with a U was up to 1.5 eV too narrow. We have tested no fluoride, whose gap may be several eV too narrow.", "r²SCAN+U can choose the wrong magnetic order, or give one to a crystal that really has none."], "caution": "Some of these results are doubtful; see the notes after them.", "values": {"conductivity_W_per_m_K": null}, "structure": {"cell": {"a": 5.883, "c": 8.43}, "sites": [["K", "4b", 0, 0.5, 0.25], ["Mn", "4c", 0, 0, 0], ["F", "4a", 0, 0, 0.25], ["F", "8h", 0.2143, 0.7143, 0]], "relaxed_in": "r²SCAN+U (U = 1.7 eV on Mn)", "starting_structure": "a calculated one from the Materials Project"}, "ground_state": {"method": "r²SCAN+U", "program": "dft", "energy_above_hull_meV_per_atom": 0, "magnetic_order": "antiferromagnetic"}, "notes_on_the_results": {"notes": ["The conductivity isn't settled, since in displacements as large as thermal motion's at 600 K the cubic forces are 36.2% of the harmonic ones, and we trust force constants of the lattice at rest only up to 30%. The fitted force constants give no imaginary phonon.", "Its phonons' widths are on average 46.7% of their frequencies, counting none as over 100%, where we trust this perturbation theory only up to 8%. Without four-phonon scattering, whose calculated rates are unsure once they are so high, the mean width would be 21.2%. The solution itself came to 0.79 W/(m K), as a mean over directions. That and the figures below may be far off, and count as no values. In our tests, crystals that were too anharmonic mostly came out at 0.4 to 0.9 times their measured conductivities, but CuI at 4 times. The force constants were fitted to the forces in 44 randomly displaced supercells, with Born charges found by perturbation theory with PBEsol+U, on the crystal as relaxed in that, with a U of 3.9 eV on Mn.", "By direction, the solution came to 0.78 W/(m K) in the plane of a and b, and 0.81 along c.", "The heat capacity is 2.77 MJ/(m³ K). In displacements as large as classical thermal motion's, the cubic forces are 36% of the harmonic ones. The strongest bonds set that figure, which says little of a loosely held atom. Over all the modes, most of which carry little heat, the phonons' widths are on average 46.7% of their frequencies, and would be 21.2% without four-phonon scattering. Four-phonon collisions make 46% of the scattering of those that carry the heat.", "Half of the heat is carried by phonons below 214 cm⁻¹, and nine tenths below 379, in a spectrum that reaches 505. Half is carried by free paths of over 0.25 nm, in modes that hold 12% of the heat capacity. Half is carried by phonons that are faster than 2.3 km/s, and half by those that live longer than 0.11 ps. These medians follow whichever modes still carry the heat, so more scattering can raise them.", "By frequency, in steps of 50 cm⁻¹ from zero, the shares of the heat are 12, 13, 6, 14, 21, 12, 4 and 13%, with 4% above 400. By branch, counted from the lowest at each wavevector, the first 6 carry 5, 10, 3, 1, 4 and 1%, and the other 24 together 76%.", "These are the 8 modes with the largest shares of the heat on this mesh of 810 wavevectors, each with its number of equivalent wavevectors, its frequency, speed and lifetime, and their joint share: branch 2 at q = (1/9, 0, 0), ×4, 21 cm⁻¹, 3.3 km/s, 1.7 ps, 1.6%; branch 1 at q = (1/9, 0, 1/5), ×8, 28 cm⁻¹, 2.7 km/s, 0.70 ps, 0.9%; branch 2 at q = (1/9, 1/9, 1/5), ×8, 37 cm⁻¹, 2.8 km/s, 0.63 ps, 0.8%; branch 2 at q = (1/9, 0, 1/5), ×8, 29 cm⁻¹, 2.7 km/s, 0.51 ps, 0.7%; branch 5 at q = (2/9, 1/9, 1/5), ×16, 82 cm⁻¹, 3.7 km/s, 0.17 ps, 0.6%; branch 2 at q = (1/9, 1/9, 0), ×4, 23 cm⁻¹, 2.5 km/s, 1.2 ps, 0.6%; branch 22 at q = (2/9, 1/9, 4/5), ×16, 249 cm⁻¹, 3.4 km/s, 0.20 ps, 0.6%; branch 2 at q = (2/9, 1/9, 0), ×8, 39 cm⁻¹, 2.8 km/s, 0.50 ps, 0.5%. The modes nearest Γ also stand for the longer waves that the mesh misses, so their shares, and those of the lowest frequencies, depend on the mesh. The four-phonon rates are sampled at random, so the lifetime and share of a mode that is scattered mostly that way can be far off.", "It would be 39% higher without four-phonon scattering, the same with one isotope of each element, and the same by relaxation times, which treat every collision as resisting the flow. Tunnelling between modes gives 68% of it, or 0.54 W/(m K), which is left out of the shares of the heat above. In grains of 100 nm, whose walls scatter every phonon, it is 0.79 W/(m K), or 100% as much. That includes 0.54 W/(m K) of tunnelling, which was calculated again with the walls' scattering added to the modes' widths. Of the heat in those grains, tunnelling aside, half is carried below 214 cm⁻¹ and nine tenths below 379, and the lowest three branches carry 18%. With tunnelling, the conductivity within such a grain is 0.78 W/(m K) along a, 0.78 along b and 0.81 along c. Tunnelling isn't calculated again for the mean values without four-phonon scattering and with one isotope of each element, but is held at 0.54 W/(m K).", "By the fitted force constants, the lowest optical mode at Γ is 30 cm⁻¹, with 97% of its kinetic energy on F (54% on F1 and 43% on F2); and the lowest mode of the waves that double the cell, at q = (1/2, 1/2, 0), is 14 cm⁻¹, with 90% of its kinetic energy on F (46% on F1 and 44% on F2) and 10% on K. Under 40 cm⁻¹ the fit can be off by tens of cm⁻¹, and can hide a weak instability. A mode can be low because its atoms are heavy, so these shares needn't show which atom is held most loosely.", "At 600 K its phonons are strongly damped. Heat then also shifts their frequencies, which is left out, and can change the value by a third or more.", "In its harmonic spectrum, by frozen waves, a mode at Γ or on the zone's boundary is too soft, beside the calculation's noise, to be sure of its frequency or that it's real.", "The remaining notes are on the crystal's structure and ground state.", "The crystal's relaxation began in space group P4/mbm with 20 atoms in the primitive cell, and ended within 0.03 Å of the higher symmetry of space group I4/mcm."]}, "run_times": {"this_property": ["Drawing of randomly displaced supercells: 1 s on 4 vCPUs (AMD EPYC).", "r²SCAN+U single point, 48 runs (spin-polarised): from 7 s (60 atoms, 4 k-points) to 60 s (100 atoms, 6 k-points) on 16 vCPUs, summing to 21 min.", "PBEsol+U single point, 2 runs (spin-polarised): 12 s (10 atoms, 7×7×7 k-mesh) and 14 s (20 atoms, 36 k-points) on 4 vCPUs (Intel Xeon).", "PBEsol+U single point (20 atoms, 150 k-points, spin-polarised): 13 s on 16 vCPUs (Intel Xeon).", "PBEsol+U relaxation (20 atoms, 36 k-points, spin-polarised, 5 steps): 10 s on 16 vCPUs (Intel Xeon).", "PBEsol+U single point with band energies (10 atoms, 7×7×7 k-mesh, bands at 76 k-points, spin-polarised): 13 s on 16 vCPUs (Intel Xeon).", "PBEsol+U single point with band energies (10 atoms, 7×7×7 k-mesh, bands at 25 k-points, spin-polarised): 14 s on 4 vCPUs (Intel Xeon).", "PBEsol+U DFPT permittivity and Born charges with their ground state (10 atoms, 75 k-points, further k-points of its own for the field's response, spin-polarised): 13 s on 16 vCPUs (Intel Xeon).", "phono3py and FourPhonon, phonon Boltzmann transport with three-phonon scattering and randomly sampled four-phonon processes, after a fit of force constants to given forces (10 atoms, 810 three-phonon q-points): 2.2 min on 16 vCPUs (AMD EPYC).", "Together these used 6.4 vCPU-hours."]}}